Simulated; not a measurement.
{"material": "amorphous Ge₃₉As₇Te₃₀Se₂₄", "family": "infrared chalcogenide glasses", "design": {"base": "Ge", "second": "As", "second_percent": 7, "third": "Te", "third_percent": 30, "fourth": "Se", "fourth_percent": 24}, "nominal_atomic_percent": {"As": 7.0, "Ge": 39.0, "Se": 24.0, "Te": 30.0}, "method": "One cell of this glass, which learned potentials quenched from the melt and DFT then relaxed. One cell's values scatter about the glass's. The melts were cooled under a load, which was chosen to bring six trial glasses near their measured densities. So fast a quench leaves more disorder than a real glass has, and the composition may really crystallise or unmix. VASP then calculated the cells in r²SCAN+rVV10 at one k-point, without spin. A cell counts as relaxed if no force is over 0.15 eV/Å. A learned potential proposes how the ions follow a strain or a field, and directions in which it slides are pinned. That can leave one cell's modulus a fifth too high. The moduli are Voigt's averages, an upper bound. Neighbours are counted within 0.4 Å of the sum of their covalent radii but not across four-membered rings, and their means are over the atoms. The mean bond length averages each kind of bond's median. The formation energy is from the elements' crystals and molecules, whose runs had their own cutoff and k-meshes, with no correction. The electrons' responses are plain r²SCAN's. The spectrum is of independent electrons on a finer mesh, with the empty bands raised by HSE06's shift. Tauc's line is fitted where α is 100,000 to 400,000 per cm. The index is at 1550 nm, from that spectrum alone. The index leaves out the defects' absorption, below the Tauc gap or under 0.25 eV in r²SCAN. A nearly gapless cell's index can be a fifth from the others'.", "check_against_measurements": {"summary": "Against measurements on chalcogenide films and glasses, this method's mean error, and its root-mean-square error in a change, were: density 3% low and 4% (32 cases, and 1 with no value); Young's modulus 14% low and 20% (32 cases); index 7% high and 11% (18 cases); dielectric constant κ 4% high and 24% (8 cases, and 2 with no value); Tauc gap 22% low and 29% (27 cases). Over amorphous materials of all sorts, they were 1% high and 2% for 50 bond lengths, and 1% high and 13% for 53 coordination numbers. Between like materials the Tauc gap did no better than predicting no change. There were too few cases to judge dielectric constant κ. No formation energy or thermal conductivity was compared.", "properties": {"density": {"bar": "met", "least_change_taken_as_resolved": "10%"}, "Young's modulus": {"bar": "missed, with an error in a change of 20%, against a bar of 13% and 44% for predicting no change", "least_change_taken_as_resolved": "22%"}, "refractive index": {"bar": "missed, with an error in a change of 11%, against a bar of 3.5% and 22% for predicting no change", "least_change_taken_as_resolved": "13%"}, "mean bond length": {"bar": "missed, with an error in a change of 2.7% among films, against a bar of 2% and 22% for predicting no change", "least_change_taken_as_resolved": "4%"}, "mean coordination number": {"bar": "missed, with an error in a change of 13% (15% among films), against a bar of 10% and 69% for predicting no change", "least_change_taken_as_resolved": "17%"}}, "failed": {"Tauc gap, between like materials": "an error in a change of 29%, against a bar of 9% and 24% for predicting no change"}}, "atoms_in_the_cell": {"As": 8, "Ge": 39, "Se": 24, "Te": 30}, "density_g_per_cm3": 5.173, "youngs_modulus_gpa": 29.643, "mean_coordination": 2.891, "mean_bond_length_angstrom": 2.567, "formation_energy_ev_per_atom": -0.025, "bulk_modulus_gpa": 22.407, "shear_modulus_gpa": 11.584, "failures": [], "structure_from_the_learned_potential": {"cubic_cell_side_angstrom": 14.295, "positions_angstrom": {"As": [[4.49, 0.507, 12.363], [10.445, 8.225, 9.848], [7.355, 10.752, 11.653], [13.425, 7.136, 3.706], [8.284, 8.192, 8.682], [9.54, 7.453, 2.223], [9.364, 9.358, 12.245], [12.182, 5.773, 5.378]], "Ge": [[9.914, 13.944, 2.77], [7.768, 10.555, 9.187], [6.803, 3.103, 14.26], [7.841, 6.168, 13.087], [0.666, 8.037, 0.018], [0.285, 4.054, 11.21], [2.66, 6.5, 12.352], [6.571, 5.013, 5.862], [10.162, 9.625, 3.224], [4.606, 12.416, 2.638], [3.998, 10.853, 13.382], [3.616, 3.009, 5.282], [5.044, 6.442, 13.132], [7.219, 7.146, 10.685], [7.937, 13.125, 11.931], [2.49, 0.817, 9.918], [4.99, 5.225, 7.762], [2.7, 0.13, 14.062], [1.376, 11.755, 7.62], [6.392, 13.96, 13.678], [13.86, 6.989, 8.323], [2.238, 3.367, 1.128], [7.407, 0.852, 6.361], [12.351, 12.003, 0.681], [11.506, 13.029, 10.353], [10.116, 3.455, 13.553], [1.612, 8.468, 8.0], [8.21, 0.093, 9.811], [5.184, 5.295, 2.218], [10.738, 5.705, 10.279], [13.621, 14.291, 9.648], [12.95, 14.194, 3.827], [13.881, 10.678, 2.284], [11.927, 6.809, 1.775], [11.259, 10.905, 12.902], [6.739, 10.999, 5.288], [9.244, 2.672, 6.207], [3.736, 7.588, 4.698], [12.12, 3.696, 3.896]], "Se": [[12.595, 8.315, 0.021], [2.131, 12.171, 0.055], [10.403, 5.863, 12.81], [1.657, 8.747, 12.301], [3.409, 3.45, 7.61], [1.05, 5.691, 14.022], [5.955, 11.888, 0.52], [11.089, 13.165, 4.825], [4.568, 7.384, 1.03], [5.312, 8.349, 11.448], [13.216, 6.211, 10.524], [13.555, 2.018, 4.888], [7.748, 4.913, 1.148], [2.297, 5.271, 10.353], [6.149, 6.694, 4.22], [14.17, 5.298, 6.649], [7.468, 1.071, 1.002], [1.71, 10.324, 9.504], [12.509, 10.928, 10.837], [12.196, 0.298, 1.616], [1.09, 13.321, 10.876], [1.491, 9.199, 1.938], [10.073, 11.44, 1.629], [7.925, 3.205, 12.182]], "Te": [[6.264, 4.796, 9.933], [1.492, 9.874, 5.78], [0.377, 2.336, 8.935], [11.93, 8.601, 7.669], [0.765, 12.636, 3.622], [11.817, 2.48, 11.612], [3.76, 1.167, 2.008], [8.117, 8.574, 0.221], [2.817, 0.585, 4.745], [12.697, 4.312, 1.403], [9.521, 12.508, 8.427], [10.356, 13.54, 12.796], [0.819, 1.808, 13.531], [5.259, 9.826, 3.536], [3.103, 13.74, 7.59], [13.374, 12.915, 7.399], [5.76, 11.355, 7.717], [9.754, 2.677, 3.616], [4.179, 7.688, 7.464], [11.485, 1.983, 7.4], [8.999, 5.282, 6.629], [12.557, 9.553, 4.359], [6.928, 13.196, 3.921], [4.522, 12.424, 11.187], [2.569, 4.914, 3.934], [4.314, 3.505, 13.568], [8.999, 9.72, 5.57], [6.198, 1.3, 8.754], [9.804, 2.321, 9.691], [6.192, 2.688, 4.651]]}}, "structure_relaxed_by_dft": {"cubic_cell_side_angstrom": 14.324, "positions_angstrom": {"As": [[4.581, 0.491, 12.379], [10.376, 8.178, 9.675], [7.478, 10.751, 11.678], [13.372, 7.198, 3.645], [8.165, 8.207, 8.563], [9.553, 7.529, 2.243], [9.464, 9.284, 12.105], [12.272, 5.724, 5.344]], "Ge": [[10.046, 13.872, 2.473], [7.79, 10.555, 9.246], [6.765, 3.082, 0.007], [7.782, 6.283, 13.17], [0.598, 8.055, 0.046], [0.178, 4.208, 11.303], [2.638, 6.554, 12.449], [6.606, 5.088, 5.913], [9.894, 9.892, 3.208], [4.877, 12.574, 2.855], [4.039, 10.843, 13.505], [3.603, 2.947, 5.378], [5.004, 6.605, 13.276], [7.202, 7.211, 10.744], [7.941, 13.162, 11.973], [2.052, 1.05, 10.886], [5.06, 5.307, 7.844], [2.771, 0.107, 14.095], [1.441, 11.859, 7.641], [6.453, 13.998, 13.821], [13.941, 6.988, 8.251], [2.201, 3.207, 1.334], [7.42, 0.922, 6.338], [12.602, 12.1, 0.458], [11.43, 13.001, 10.172], [10.023, 3.339, 13.518], [1.645, 8.542, 8.011], [8.214, 0.125, 9.825], [5.162, 5.349, 2.226], [10.658, 5.642, 10.1], [13.505, 14.291, 9.485], [13.047, 14.193, 3.762], [13.882, 10.763, 2.272], [11.887, 6.79, 1.727], [11.462, 10.81, 12.702], [6.93, 10.889, 5.509], [9.288, 2.716, 6.14], [3.828, 7.718, 4.803], [12.226, 3.683, 3.798]], "Se": [[12.559, 8.333, 0.012], [2.122, 12.19, 14.303], [10.299, 5.742, 12.655], [1.599, 8.785, 12.369], [3.399, 3.593, 7.663], [1.07, 5.732, 14.155], [5.971, 11.907, 0.621], [11.124, 13.114, 4.628], [4.47, 7.468, 1.192], [5.286, 8.433, 11.446], [13.156, 6.215, 10.416], [13.612, 1.98, 4.873], [7.812, 4.951, 1.052], [2.272, 5.305, 10.453], [6.18, 6.789, 4.306], [0.028, 5.329, 6.559], [7.416, 1.114, 1.19], [1.719, 10.394, 9.519], [12.486, 10.923, 10.476], [12.434, 0.346, 1.529], [0.716, 13.289, 10.971], [1.415, 9.217, 1.97], [10.28, 11.595, 1.221], [7.819, 2.857, 12.23]], "Te": [[6.306, 4.796, 10.038], [1.511, 9.967, 5.796], [0.354, 2.369, 9.142], [11.948, 8.516, 7.535], [0.852, 12.632, 3.63], [11.765, 2.346, 11.602], [3.561, 0.988, 2.116], [8.288, 8.571, 0.188], [2.903, 0.403, 5.28], [12.676, 4.283, 1.273], [9.476, 12.552, 8.331], [10.487, 13.396, 12.668], [0.844, 1.754, 13.347], [5.29, 9.893, 3.752], [3.172, 13.818, 7.966], [13.463, 12.963, 7.216], [5.831, 11.519, 7.822], [9.83, 2.696, 3.569], [4.247, 7.822, 7.61], [11.539, 2.038, 7.357], [9.086, 5.355, 6.534], [12.399, 9.574, 4.233], [7.389, 12.975, 3.973], [4.564, 12.446, 11.301], [2.612, 4.75, 3.766], [4.272, 3.73, 13.85], [9.016, 9.416, 5.905], [6.224, 1.374, 8.755], [9.825, 2.389, 9.628], [6.177, 2.779, 4.672]]}}, "run_times": ["melt and quench on a learned NEP in LAMMPS, and an anneal on PET-MAD-S 1.6, 6 runs (99 to 101 atoms): 1,143 to 1,543 s each on 4 vCPUs (AMD EPYC).", "r²SCAN+rVV10 relaxation in VASP, 6 runs (99 to 101 atoms): 474 to 1,529 s each on 16 vCPUs (AMD EPYC).", "r²SCAN response to a field in VASP, 4 runs (99 to 101 atoms): 2,364 to 4,491 s each on 16 vCPUs (AMD EPYC).", "r²SCAN+rVV10 force constants in VASP, 4 runs (99 to 101 atoms): 542 to 998 s each on 16 vCPUs (AMD EPYC, Intel Xeon).", "r²SCAN+rVV10 elastic constants in VASP, 6 runs (99 to 101 atoms): 874 to 1,074 s each on 16 vCPUs (AMD EPYC).", "HSE06 levels in VASP, 4 runs (99 to 101 atoms): 194 to 304 s each on 16 vCPUs (AMD EPYC).", "r²SCAN optical spectrum in VASP, 4 runs (99 to 101 atoms): 551 to 875 s each on 16 vCPUs (AMD EPYC)."]}